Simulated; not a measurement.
{"formula": "BiCu3O2(SeO3)2Cl", "space_group": "Pmmn", "property": "relaxed structure and ground state", "method": {"name": "r²SCAN0", "program": "dft", "in_general": "The crystal is relaxed with density functional theory in a plane-wave PAW code, using r²SCAN0, a hybrid of r²SCAN with a quarter of exact exchange, with spin. DFT starts from a learned potential's guess (PET-MAD or PET-OMat) where that lies near the starting structure, and from the starting structure too where the guess goes far. A few collinear magnetic orders are tried wherever a moment survives, and the relaxation keeps the starting symmetry unless such an order lowers it. All this is at 0 K, for perfectly ordered crystals, without zero-point energy, spin–orbit coupling, a Hubbard U or long-range dispersion forces. Here r²SCAN relaxes each crystal first and searches its magnetic orders. r²SCAN0 then relaxes it again on a coarser k-mesh, and its energy is corrected to the usual mesh by the change that r²SCAN shows between the two. In HSE06, where we tested it, that leaves an error of about 2 meV per atom in an insulator, and up to 20 in a metal. Where both functionals give a crystal no moments and a gap of over 0.15 eV, and r²SCAN shows that the coarser mesh displaces its structure, that is corrected in the same way.", "caveats": ["Spin–orbit coupling, which is left out, may narrow this gap. In our tests on 266 insulators with bismuth, pooled over methods from PBE and r²SCAN to hybrids and G₀W₀, it took 0.45 eV off the gap in the median, and up to 1.7."]}, "structure": {"origin_choice": 2, "cell": {"a": 6.31, "b": 9.607, "c": 7.266}, "sites": [["Bi", "2a", 0.25, 0.25, 0.2381], ["Cu", "2a", 0.25, 0.25, 0.7935], ["Cu", "4c", 0, 0, 0], ["Se", "4e", 0.25, 0.5564, 0.6131], ["Cl", "2b", 0.25, 0.75, 0.1406], ["O", "4e", 0.25, 0.114, 0.9912], ["O", "4e", 0.25, 0.1161, 0.5926], ["O", "8g", 0.0422, 0.5829, 0.756]], "relaxed_in": "r²SCAN0", "starting_structure": "a measured one from the Crystallography Open Database", "before_relaxation": {"space_group": "Pmmn", "origin_choice": 2, "cell": {"a": 6.354, "b": 9.63, "c": 7.22}, "sites": [["Bi", "2a", 0.25, 0.25, 0.2416], ["Cu", "2a", 0.25, 0.25, 0.7922], ["Cu", "4c", 0, 0, 0], ["Se", "4e", 0.25, 0.557, 0.6096], ["Cl", "2b", 0.25, 0.75, 0.1488], ["O", "4e", 0.25, 0.1113, 0.9941], ["O", "4e", 0.25, 0.1173, 0.5872], ["O", "8g", 0.0409, 0.5836, 0.7552]]}}, "values": {"volume_Å3_per_atom": 14.68, "density_g_per_cm3": 5.44, "formation_energy_eV_per_atom": -1.017, "band_gap_eV": 4.69, "least_direct_gap_eV": 4.77, "magnetic_order": "ferromagnetic", "net_spin_moment_μB_per_formula_unit": 3.0, "largest_atomic_spin_moment_μB": 0.79}, "measured": ["Measured at an unlisted temperature: a = 6.354 Å, b = 9.630 Å and c = 7.220 Å (Pring et al., American Mineralogist 75, 1421, 1990; COD 9001309). The relaxed volume is 0.3% smaller. In the measured cell, the relaxed fractional coordinates put every atom within 0.06 Å of its measured place."], "notes_on_the_results": {"notes": ["Relaxed BiCu₃O₂(SeO₃)₂Cl: space group Pmmn, 30 atoms in the primitive cell, 14.68 Å³ per atom, 5.44 g/cm³", "Neighbours: Bi has 8 O (2 at 2.22, 4 at 2.45 and 2 at 2.88 Å). Cu1 and Cu2 have 4 O at 1.92 to 1.96 Å and 2 Cl at 3.05 to 3.19 Å. Se has 3 O (1 at 1.66 and 2 at 1.69 Å) [SeO₃ trigonal pyramid]. Cl has 6 Cu (4 at 3.05 and 2 at 3.19 Å). O1 has 3 Cu (2 at 1.92 and 1 at 1.94 Å) and 1 Bi at 2.22 Å. O2 has 1 Se at 1.66 Å, 1 Cu at 1.95 Å (Se–O–Cu 126°) and 1 Bi at 2.88 Å. O3 has 1 Se at 1.69 Å, 1 Cu at 1.96 Å (Se–O–Cu 127°) and 1 Bi at 2.45 Å. The shortest Cu–Cu distance is 3.16 Å, Cu–Se 3.22 Å and Bi–Cu 3.23 Å.", "The strongest bonds, judged by their lengths, form layers, and the shortest contact between those is Bi–O at 2.88 Å.", "Formation energy: −1.017 eV per atom, from rhombohedral Bi (space group R-3m), fcc Cu (space group Fm-3m), trigonal Se (space group P3_121), Cl₂ molecules and O₂ molecules.", "Magnetism: ferromagnetic, with a net moment of 3.00 μB per formula unit (μ₀M = 0.159 T). The moments within atomic spheres, whose radii are about 0.4 of each atom's shortest bond and so grow with it, are Cu1 0.79, Cu2 0.79, O1 0.17, O2 0.04, O3 0.04 μB. r²SCAN searched the magnetic orders from 18 collinear starts, and its best with opposed spins was then relaxed in r²SCAN0 too. In r²SCAN0 that lies 0.0 meV per Cu above parallel spins, which is too little to rank them. In r²SCAN itself, the best order with opposed spins lies within 0.1 meV per Cu of parallel spins.", "r²SCAN had relaxed the crystal to 14.81 Å³ per atom.", "Band gap (r²SCAN0): 4.69 eV, indirect, from Γ to the zone-boundary point k = (0, 0, 0.5). Both edges belong to the minority spin. The least direct gap within one spin is 4.77 eV, at Γ. Spin–orbit coupling, which is left out, may narrow this gap. In our tests on 266 insulators with bismuth, pooled over methods from PBE and r²SCAN to hybrids and G₀W₀, it took 0.45 eV off the gap in the median, and up to 1.7. On this structure r²SCAN's gap is 1.11 eV, and its least direct gap within one spin is 1.20 eV. Here k is in the reciprocal axes of the conventional cell."]}, "run_times": {"this_calculation": ["The learned potential PET-MAD, first guess at the structure, which DFT may not use (30 atoms): 13 s on 4 vCPUs (AMD EPYC).", "r²SCAN single point, 14 runs: from 21 s (30 atoms, 18 k-points, light settings) to 66 s (30 atoms, 18 k-points, spin-polarised, light settings) on 4 vCPUs, summing to 8.9 min.", "r²SCAN single point, 10 runs (spin-polarised): from 10 s (30 atoms, 18 k-points, light settings) to 35 s (60 atoms, 8 k-points, light settings) on 16 vCPUs, summing to 3.5 min.", "r²SCAN relaxation, 5 runs (spin-polarised): from 26 s (30 atoms, 96 k-points, 2 steps) to 62 s (60 atoms, 48 k-points, 2 steps) on 16 vCPUs, summing to 3.2 min.", "r²SCAN0 single point (30 atoms, 8 k-points, spin-polarised): 84 s on 16 vCPUs (Intel Xeon).", "r²SCAN0 single point (60 atoms, 4 k-points, spin-polarised): 99 s on 32 vCPUs (AMD EPYC).", "PBEsol+U single point, 4 runs (spin-polarised): from 17 s (30 atoms, 8 k-points) to 25 s (60 atoms, 4 k-points) on 4 vCPUs, summing to 78 s.", "PBEsol+U search for the lowest filling of the orbitals, 2 runs (spin-polarised, light settings): 26 s (60 atoms, 4 k-points) and 92 s (30 atoms, 8 k-points) on 4 vCPUs (AMD EPYC).", "r²SCAN0 single point (30 atoms, 8 k-points, spin-polarised): 7.3 min on 16 vCPUs (Intel Xeon).", "r²SCAN0 single point (60 atoms, 4 k-points, spin-polarised): 15 min on 32 vCPUs (Intel Xeon).", "r²SCAN0 relaxation (30 atoms, 8 k-points, spin-polarised, 6 steps): 2.4 min on 16 vCPUs (AMD EPYC).", "r²SCAN0 relaxation (60 atoms, 4 k-points, spin-polarised, 6 steps): 4.0 min on 32 vCPUs (AMD EPYC).", "r²SCAN single point with band energies, 2 runs (30 atoms, 90 k-points, spin-polarised): 42 s (bands at 59 k-points) and 89 s (bands at 20 k-points) on 16 vCPUs.", "r²SCAN0 single point with band energies (30 atoms, 24 k-points, bands at 2 k-points, spin-polarised): 1.9 min on 32 vCPUs (AMD EPYC).", "Together these used 18 vCPU-hours."]}}